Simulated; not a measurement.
{"formula": "CsRbHgF6", "space_group": "P3m1", "property": "altermagnetism and spin splitting", "method": {"name": "r²SCAN", "program": "dft", "known_error": "Its classing of a given order agreed with a second analysis for all 137 antiferromagnets in our tests, so it is as sure as the calculated order and structure."}, "notes": ["These values belong to the calculated collinear order, which may well not be the real one, and another order would have others.", "The values leave out spin–orbit coupling.", "The remaining notes are on the crystal's structure and ground state.", "The gap of a halide in r²SCAN is typically 25 to 35% too narrow, by our tests.", "r²SCAN can choose the wrong magnetic order, or give one to a crystal that really has none."], "structure": {"cell": {"a": 6.241, "c": 4.905}, "sites": [["Cs", "1a", 0, 0, 0], ["Rb", "1b", "1/3", "2/3", 0.4285], ["Hg", "1c", "2/3", "1/3", 0.7125], ["F", "3d", 0.5017, 0.4983, 0.9326], ["F", "3d", 0.828, 0.172, 0.4818]], "relaxed_in": "r²SCAN", "starting_structure": "a calculated one from the Alexandria database"}, "values": {"is_altermagnet": false, "largest_spin_moment_within_a_sphere_μB": 0.57}, "ground_state": {"method": "r²SCAN", "program": "dft", "energy_above_hull_meV_per_atom": 2, "magnetic_order": "antiferromagnetic"}, "notes_on_the_results": {"notes": ["In the calculated order, spins are opposed in all of the Hg–Hg pairs at 4.91 Å and in 2/3 at 6.24 Å. The real crystal's pattern can be another.", "It isn't an altermagnet, since a translation takes one spin's atoms to the other's, which makes the two spins' bands the same at every k-point. None of the orders that were searched is one."]}}